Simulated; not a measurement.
{"formula": "CdSnAsP", "space_group": "Cc", "property": "large polarons", "method": {"name": "r²SCAN+rVV10, by Fröhlich's model and Feynman's solution of it, from the band masses, the Born charges and the vibrations at Γ, with the response to a field in r²SCAN", "program": "dft", "known_error": "In our tests on six simple semiconductors and halides, the electrons' coupling lay within 20% of the value that follows from measurements in five (listed by Devreese, arXiv:cond-mat/0004497) and was half of it in CuCl (whose measured phonon we took from memory), and holes, edges of d or f bands and compounds of Pb, Bi or Po weren't tested."}, "notes": ["Spin–orbit coupling is left out. Where an edge is made of the levels of Sn or As, other than s levels, it can change that carrier's mass severalfold, and the other values change with the mass.", "Masses are in electron masses, at the polar phonons' energy from each band edge, and α is the Fröhlich coupling. The model leaves out short-range forces, which can trap a carrier whatever its α."], "caution": "Some of these results are doubtful; see the notes after them.", "structure": {"cell": {"a": 8.501, "b": 8.502, "c": 7.228, "beta": 125.65}, "sites": [["Cd", "4a", 0, 0.1354, 0], ["Sn", "4a", 0.0113, 0.3777, 0.5008], ["As", "4a", 0.1341, 0.1243, 0.7497], ["P", "4a", 0.1296, 0.3808, 0.2514]], "relaxed_in": "r²SCAN+rVV10", "starting_structure": "a calculated one from the Open Quantum Materials Database"}, "values": {"electron_frohlich_coupling": 0.061, "electron_polaron_binding_meV": 2.0, "electron_polaron_mass_m_e": 0.043, "hole_frohlich_coupling": 0.14, "hole_polaron_binding_meV": 4.5, "hole_polaron_mass_m_e": 0.22, "mean_longitudinal_polar_phonon_meV": 32}, "ground_state": {"method": "r²SCAN+rVV10", "program": "dft", "energy_above_hull_meV_per_atom": 2, "magnetic_order": "none"}, "notes_on_the_results": {"notes": ["ε∞ is 12.30 and ε₀ is 15.0, and 1/ε∞ − 1/ε₀, as a mean over directions, is 0.0147. The longitudinal polar modes that screen most lie between 24 and 42 meV.", "Electrons, at Γ: the conductivity mass is 0.042, and α uses ⟨√m⟩² = 0.040. Summed over the polar modes, α is 0.06, and with a mean phonon of 32 meV the length √(ħ/2mω) is 54.6 Å. The polaron is bound by 2.0 meV, and its mass is 0.043.", "Holes, at Γ: the conductivity mass is 0.21, and α uses ⟨√m⟩² = 0.21. Summed over the polar modes, α is 0.14, and with a mean phonon of 32 meV the length √(ħ/2mω) is 24.0 Å. The polaron is bound by 4.5 meV, and its mass is 0.22. With the band's anisotropy, the coupling adds to the polaron's mass, to first order, as α = 0.20 would in a round band. By direction and band, the masses run from about 0.035 to 0.42 or more, so one mass stands for them only roughly.", "Each band within 0.12 eV of an edge is calculated out to 0.4 Å⁻¹ from it, and interpolated smoothly between the calculated directions. The conductivity mass is from the carriers' mean squared speed in those bands, by Boltzmann's weights. Their kT is set to two fifths of the phonons' energy, so that a parabolic band's current would be carried at that energy.", "For the coupling and the range of masses, a band is taken as a parabola in each direction, which understates α and the polaron's mass where it flattens further out. Where it doesn't reach the phonons' energy, the parabola is fitted where it comes nearest to that, and is rough. In the coupling, a split-off band counts by its Boltzmann factor at 300 K, or is left out if it's over 0.04 eV away and flat in some direction. A polaron's mass is the conductivity mass times the factor that Feynman's whole solution gives for the ellipsoid that best fits its band.", "With so narrow a calculated gap, ε∞ and a light band's mass can be far off, and the polarons' values with them.", "The remaining notes are on the crystal's structure and ground state.", "In r²SCAN+rVV10, a gap as narrow as this crystal's is often half the real one, or less."]}, "run_times": {"this_property": ["r²SCAN+rVV10 finite-difference Γ-point phonons with their ground state (8 atoms, 180 k-points): 3.4 min on 16 vCPUs (AMD EPYC).", "r²SCAN DFPT permittivity and Born charges with their ground state (8 atoms, 180 k-points, further k-points of its own for the field's response): 2.5 min on 16 vCPUs (AMD EPYC).", "r²SCAN+rVV10 single point with band energies (8 atoms, 5×5×5 k-mesh, bands at 105 k-points): 11 s on 16 vCPUs (AMD EPYC).", "Together these used 97 vCPU-minutes."]}}